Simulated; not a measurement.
{"formula": "PbCl6F2", "space_group": "P-1", "property": "effective masses", "method": {"name": "r²SCAN+rVV10 without spin–orbit coupling or phonons, as the bare bands' conductivity masses, averaged over each edge's carriers at 300 K", "program": "The DFT code and BoltzTraP2 26.3.1"}, "notes": ["A carrier's mass is the harmonic mean over directions.", "The distance to the next band is the least at one k-point, among the states within 0.1 eV of the edge.", "Spin–orbit coupling on its heavy atoms can change the masses markedly.", "Values are capped at 50 mₑ. A heavier mass is only rough, and the interpolation's noise can make it far too light.", "Coordinates of k are in the reciprocal axes of the conventional cell."], "caution": "Some of these results are doubtful; see the notes after them.", "structure": {"cell": {"a": 3.688, "b": 4.685, "c": 13.684, "alpha": 94, "beta": 91.03, "gamma": 113.02}, "sites": [["Pb", "1a", 0, 0, 0], ["Cl", "2i", 0.0709, 0.1207, 0.1712], ["Cl", "2i", 0.5015, 1.2153, 0.4053], ["Cl", "2i", -0.1259, 0.6079, 0.3536], ["F", "2i", 0.3556, 0.7085, 0.015]], "relaxed_in": "r²SCAN+rVV10", "starting_structure": "a calculated one from the Alexandria database"}, "values": {"electron_mass_mₑ": 2.0, "electron_masses_by_direction_mₑ": {"along a": 1.1, "at 2° from the normal to the ac plane": 2.0, "at 2° from c": 16}, "electron_density_of_states_mass_mₑ": 2.1, "effective_density_of_conduction_states_at_300_K_per_cm3": 7.8e+19, "conduction_bottom_at": "Γ", "distance_to_the_next_conduction_band_eV": 2.18, "hole_mass_mₑ": 1.6, "hole_masses_by_direction_mₑ": {"along [110]": 0.55, "at 3° from the normal to the ab plane": 26, "at 15° from [1−10]": "over 50"}, "hole_density_of_states_mass_mₑ": 5.5, "effective_density_of_valence_states_at_300_K_per_cm3": 3.2e+20, "valence_top_at": "zone-boundary point k = (0, 0.5, −0.5)", "distance_to_the_next_valence_band_eV": 0.22}, "ground_state": {"method": "r²SCAN+rVV10", "program": "dft", "energy_above_hull_meV_per_atom": 95, "magnetic_order": "none"}, "notes_on_the_results": {"notes": ["Holes, whose edge lies at the zone-boundary point k = (0, 0.5, −0.5): 0.55 mₑ along [110], 26.5 at 3° from the normal to the ab plane and 94 at 15° from [1−10], with a harmonic mean of 1.59. Their density-of-states mass, with all bands and valleys, is 5.50 mₑ. At the edge's own wavevector, the next band lies 0.36 eV lower. Among the states within 0.1 eV of the edge, that vertical distance falls to about 0.22 eV.", "The gap of these bands, 0.97 eV, is well under HSE06's with spin–orbit coupling, 1.91, so their edges may be other states than the real ones, or have other shapes.", "The remaining notes are on the crystal's structure and ground state.", "The crystal's relaxation moved far from the starting structure.", "At its size, the gap in r²SCAN+rVV10 is typically 20 to 40% too narrow, by our tests, and can be under half the real one."], "on_the_method": {"known_error": "These bands' gap is far from HSE06's, which our tests don't cover, and a light band's mass can then be off by a factor of two or more."}}, "run_times": {"this_property": ["r²SCAN+rVV10 single point with band energies, 5 runs (9 atoms, 140 k-points): from 4 s (bands at 149 k-points) to 14 s (bands at 298 k-points) on 16 vCPUs, summing to 40 s.", "BoltzTraP2, band interpolation and Boltzmann transport (9 atoms, 4 bands, 675 irreducible k-points): 18 s on 4 vCPUs (Intel Xeon).", "Together these used 12 vCPU-minutes."]}}